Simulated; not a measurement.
{"formula": "LiTl2PaS4", "space_group": "P2/m", "property": "band gap", "method": {"name": "HSE06, without phonons or spin–orbit coupling, but for the values that name the coupling", "program": "dft", "known_error": "In our three tests on gaps that end in an empty f level, HSE06 without spin–orbit coupling lay 0 to 1.1 eV above the measured optical gap."}, "notes": ["HSE06's band edges were sought on its k-mesh, at points where the ground state's bands lie at or near their edges, and where its own levels pointed to a narrower gap. So a place that symmetry doesn't fix is usually taken from those bands, and is only rough.", "The change that spin–orbit coupling makes to the gap is from HSE06 made self-consistent with it.", "Coordinates of k are in the reciprocal axes of the conventional cell.", "The remaining notes are on the crystal's structure and ground state.", "Few compounds of Pa have been made, so a missing competing phase is likelier than usual."], "values": {"band_gap_eV": 1.76, "gap_type": "indirect", "valence_top_at": "zone-boundary point k = (0, 0, 0.5)", "conduction_bottom_at": "near k = (0.49, 0.41, −0.51)", "least_direct_gap_eV": 2.39, "least_direct_gap_at": "zone-boundary point k = (0, 0.5, 0)", "band_gap_with_spin_orbit_eV": 1.58, "least_direct_gap_with_spin_orbit_eV": 2.1}, "structure": {"cell": {"a": 6.518, "b": 4.062, "c": 7.757, "beta": 106.9}, "sites": [["Li", "1a", 0, 0, 0], ["Tl", "1f", 0, 0.5, 0.5], ["Tl", "1g", 0.5, 0, 0.5], ["Pa", "1e", 0.5, 0.5, 0], ["S", "2m", 0.2691, 0, 0.8059], ["S", "2n", 0.2505, 0.5, 0.1986]], "relaxed_in": "r²SCAN+rVV10", "starting_structure": "a calculated one from the Alexandria database"}, "ground_state": {"method": "r²SCAN+rVV10", "program": "dft", "energy_above_hull_meV_per_atom": 0, "band_gap_eV": 1.16, "band_gap_with_spin_orbit_eV": 0.94, "magnetic_order": "none"}, "run_times": {"this_property": ["HSE06 single point with band energies, 2 runs (8 atoms): 21 s (24 k-points, bands at 2 k-points) and 1.8 min (80 k-points, bands at 8 k-points) on 16 vCPUs (AMD EPYC).", "HSE06+SOC single point with band energies (8 atoms, 24 k-points, bands at 2 k-points): 2.0 min on 16 vCPUs (AMD EPYC).", "Together these used 67 vCPU-minutes."]}}